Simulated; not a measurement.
{"guest": "Sb", "face": "Ti₅Si₃(0001)", "about": "Sb in place of Ti, from the face inwards. That bears on whether it gathers at the face of a growing film of Ti5Si3, or is buried in it. The face was cut from the crystal with a = 7.44, c = 5.10 Å, with Si and Ti outermost. In r²SCAN+rVV10 a thinner clean slab has a lower magnetic state, which isn't used.", "method": "Plane-wave PAW DFT in VASP 6.6.1, with its usual datasets at 450 eV. rev-vdW-DF2 made the structures, from the proposals of the learned potential PET-MAD. RPBE, BEEF-vdW and r²SCAN+rVV10 are single points on those, with all lengths scaled to each one's own lattice. The face is an ideal one, in a small cell with no other defect, and energies are electronic unless they say otherwise. The slab is Ti28Si18, 12.8 Å thick with its lowest 16 atoms held, in a cell of 0.48 nm² by 26.3 Å. Its k-mesh is 3×3 for structures and 5×5 for energies, which are extrapolated from a Gaussian smearing of 0.2 eV, and have a dipole correction. The slab's runs have no spin, and each state was tested for a magnet from one start in rev-vdW-DF2. Against rev-vdW-DF2's, lengths are +1.1% in RPBE, +0.2% in BEEF-vdW, +0.0% in r²SCAN+rVV10. The guest is counted from SbH3 less 3/2 H2, in the gas, and the atom that it replaces from solid Ti, which needn't be in equilibrium with this compound.", "search": "One Ti atom was replaced in each of 4 of its planes, which belong to 2 unlike sublattices. Energies are compared within each. At each site, PET-MAD relaxed 32 starts up to 1.5 Å off the site, and DFT the lowest one or two that stayed within 2.4 Å of it and left the other atoms on theirs. Any structure in which whole planes of the film had slid was set aside, even if lower, since these values are for the unfaulted film. The guest may be lower between the atoms, on top of the face, or where a neighbour has filled the site, none of which is sought here, and nor is any barrier.", "known_errors": ["Our check against measurements, mostly quoted ones, had only lone atoms in pure metals, with no halogen and only two on a lattice site. It added the interstitials' zero-point energies. For the deepest H's energy against the enthalpy of solution in the bulk, in 14 cases (H), rev-vdW-DF2 was off by a mean 0.11 eV (24% of their mean size), and by 21% in the changes between them, which met our mark. The first figure is 42% in RPBE, 52% in BEEF-vdW and 23% in r²SCAN+rVV10. For the face's state against the deepest, beside the enthalpy of segregation, in 15 cases (C, S, Si and H), rev-vdW-DF2 was off by a mean 0.29 eV (23% of their mean size), and by 56% in the changes between them, which missed our mark. The first figure is 25% in RPBE, 25% in BEEF-vdW and 30% in r²SCAN+rVV10. Those on a lattice site were off by 0.70 eV (50%) and 0.75 eV (79%), against measurements that we had marked beforehand as weak.", "In random samples, the differences between a case's states and tops moved by a mean 0.01 eV (1% of their mean size) and at most 0.10 eV, in 174 cases, with two more k-points each way in rev-vdW-DF2. Lone atoms' formation energies then moved by a mean 0.01 eV (1% of their mean size) and at most 0.14 eV, in 171 cases. The Bader charges' grid wasn't tested.", "Our DFT code, a second code with its own datasets, differed on the energies between states and tops by a mean 0.02 eV (1% of their mean size) and at most 0.14 eV, in 122 cases, and in r²SCAN+rVV10 by a mean 0.02 eV (1% of their mean size) and at most 0.15 eV, in 122 cases. It didn't repeat the formation energies.", "On lattice sites, a larger slab moved those differences in rev-vdW-DF2 by a mean 0.11 eV (13% of their mean size) and at most 0.53 eV, in 18 cases, and the formation energies by a mean 0.09 eV (5% of their mean size) and at most 0.59 eV, in 20 cases.", "Between the atoms, a larger slab moved those differences in rev-vdW-DF2 by a mean 0.08 eV (4% of their mean size) and at most 0.37 eV, in 9 cases, and the formation energies by a mean 0.05 eV (4% of their mean size) and at most 0.20 eV, in 9 cases.", "With three times the starts, on the same potential, 1 of 119 states and 1 of 15 tops were new or over 0.05 eV lower."], "sites": [{"site_under_the_outermost_atoms_Å": 0.2, "sublattice": "A", "the_guest_lies": "in the site", "formation_energy_eV": {"rev-vdW-DF2": -1.38, "RPBE": -0.79, "BEEF-vdW": -1.14, "r²SCAN+rVV10": -1.2, "range": "0.59 eV, 52% of their mean size", "signs": "agree"}, "energy_over_that_at_5.1_Å_eV": {"rev-vdW-DF2": -2.43, "RPBE": -2.42, "BEEF-vdW": -2.43, "r²SCAN+rVV10": -2.61, "range": "0.19 eV, 8% of their mean size", "signs": "agree"}, "in_rev-vdW-DF2": {"move_off_the_site_Å": 0.28, "height_over_the_clean_face's_outermost_atoms_Å": -0.03, "nearest_neighbours_Å": {"Si": [2.82, 2.82, 3.06, 3.25], "Ti": [2.85, 2.85, 3.0, 3.0, 3.16, 3.16]}, "bader_charge_e": -0.53, "largest_move_of_a_film_atom_Å": 0.39, "it_and_its_neighbours_Å": "Sb 0.00 0.00 -0.03; Si -0.13 2.81 -0.21; Si -0.13 -2.81 -0.21; Ti -2.37 1.57 -0.19; Ti -2.37 -1.58 -0.19; Ti 2.07 1.88 -1.12; Ti 2.07 -1.88 -1.12; Si 1.29 0.00 -2.81; Ti -0.77 1.60 -2.65; Ti -0.77 -1.60 -2.65; Si 3.25 0.00 0.10"}}, {"site_under_the_outermost_atoms_Å": 1.1, "sublattice": "B", "the_guest_lies": "beside or over the vacancy, rather than in it", "formation_energy_eV": {"rev-vdW-DF2": 0.15, "RPBE": 0.57, "BEEF-vdW": 0.33, "r²SCAN+rVV10": 0.35, "range": "0.42 eV, 120% of their mean size", "signs": "agree"}, "energy_over_that_at_3.8_Å_eV": {"rev-vdW-DF2": -1.54, "RPBE": -1.59, "BEEF-vdW": -1.57, "r²SCAN+rVV10": -1.67, "range": "0.13 eV, 8% of their mean size", "signs": "agree"}, "in_rev-vdW-DF2": {"move_off_the_site_Å": 2.34, "height_over_the_clean_face's_outermost_atoms_Å": 1.21, "nearest_neighbours_Å": {"Si": [2.68, 2.68, 2.68], "Ti": [3.24, 3.24, 3.24]}, "bader_charge_e": -0.19, "largest_move_of_a_film_atom_Å": 0.16, "it_and_its_neighbours_Å": "Sb 0.00 0.00 1.21; Si 1.46 -1.78 -0.16; Si -2.27 -0.37 -0.16; Si 0.81 2.16 -0.16; Ti 2.84 0.58 -0.23; Ti -0.93 -2.75 -0.23; Ti -1.92 2.18 -0.23"}}, {"site_under_the_outermost_atoms_Å": 3.8, "sublattice": "B", "the_guest_lies": "in the site", "formation_energy_eV": {"rev-vdW-DF2": 1.68, "RPBE": 2.17, "BEEF-vdW": 1.9, "r²SCAN+rVV10": 2.02, "range": "0.49 eV, 25% of their mean size", "signs": "agree"}, "in_rev-vdW-DF2": {"move_off_the_site_Å": 0.1, "height_over_the_clean_face's_outermost_atoms_Å": -3.75, "nearest_neighbours_Å": {"Ti": [2.59, 2.67, 3.11, 3.11, 3.11, 3.14, 3.14, 3.14], "Si": [2.74, 2.74, 2.74, 2.8, 2.8, 2.8]}, "bader_charge_e": -0.38, "largest_move_of_a_film_atom_Å": 0.19, "it_and_its_neighbours_Å": "Sb 0.00 0.00 -3.75; Ti 0.00 0.00 -6.34; Ti 0.00 0.00 -1.08; Si -1.58 -1.82 -2.45; Si -0.78 2.28 -2.45; Si 2.37 -0.47 -2.45; Si -2.36 -0.40 -5.21; Si 0.84 2.24 -5.21; Si 1.53 -1.85 -5.21; Ti 1.91 2.13 -2.55; Ti -2.80 0.59 -2.55; Ti 0.89 -2.72 -2.55; Ti -1.87 2.13 -5.10; Ti -0.91 -2.69 -5.10; Ti 2.78 0.55 -5.10"}}, {"site_under_the_outermost_atoms_Å": 5.1, "sublattice": "A", "the_guest_lies": "in the site", "formation_energy_eV": {"rev-vdW-DF2": 1.06, "RPBE": 1.63, "BEEF-vdW": 1.29, "r²SCAN+rVV10": 1.41, "range": "0.57 eV, 42% of their mean size", "signs": "agree"}, "in_rev-vdW-DF2": {"move_off_the_site_Å": 0.13, "height_over_the_clean_face's_outermost_atoms_Å": -5.11, "nearest_neighbours_Å": {"Si": [2.75, 2.75, 2.97, 2.98, 3.16], "Ti": [3.0, 3.0, 3.11, 3.11, 3.14, 3.15, 3.16, 3.17, 3.18, 3.18]}, "bader_charge_e": -0.55, "largest_move_of_a_film_atom_Å": 0.35, "it_and_its_neighbours_Å": "Sb 0.00 0.00 -5.11; Si -0.23 2.74 -5.03; Si -0.23 -2.74 -5.02; Si 2.97 0.00 -5.17; Si 1.24 0.00 -7.82; Ti -2.55 -1.58 -5.11; Ti -2.55 1.58 -5.12; Ti 1.98 2.00 -3.80; Ti 1.98 -2.01 -3.80; Ti -0.78 -1.61 -7.69; Ti -0.78 1.62 -7.70; Si 1.31 0.00 -2.24; Ti -0.78 1.59 -2.49; Ti -0.78 -1.59 -2.48; Ti 2.00 -2.11 -6.40; Ti 2.00 2.12 -6.40"}}], "doubts": ["Some of these results are doubtful; see the notes after them."], "notes_on_the_results": {"doubts": ["The state at 0.2 Å wasn't fully relaxed, and has a force of 0.05 eV/Å.", "The state at 1.1 Å wasn't fully relaxed, and has a force of 0.08 eV/Å.", "The state at 1.1 Å isn't the lowest that was found. A structure with one of the film's atoms moved by over 1.5 Å lies 1.64 eV lower, in rev-vdW-DF2 on the structures' mesh, and such structures weren't sought for themselves."]}, "run_times": ["rev-vdW-DF2 single points on a crystal at several volumes in VASP, 2 runs (2 to 16 atoms): 539 to 1,258 s each on 16 vCPUs (AMD EPYC, Intel Xeon).", "RPBE single points on a crystal at several volumes in VASP, 2 runs (2 to 16 atoms): 63 to 595 s each on 16 vCPUs (AMD EPYC).", "BEEF-vdW single points on a crystal at several volumes in VASP, 2 runs (2 to 16 atoms): 542 to 1,285 s each on 16 vCPUs (AMD EPYC, Intel Xeon).", "r²SCAN+rVV10 single points on a crystal at several volumes in VASP, 2 runs (2 to 16 atoms): 160 to 1,272 s each on 16 vCPUs (AMD EPYC, Intel Xeon).", "a search with the learned potential PET-MAD, 5 runs (46 atoms): 34 to 81 s each on 16 vCPUs (AMD EPYC, Intel Xeon).", "rev-vdW-DF2 relaxation of a slab in VASP, with the learned potential PET-MAD choosing the steps, 7 runs (46 atoms): 741 to 3,083 s each on 16 vCPUs (AMD EPYC, Intel Xeon).", "rev-vdW-DF2 single point on a slab in VASP, with Bader's charges by critic2, 5 runs (46 atoms): 708 to 1,152 s each on 16 vCPUs (AMD EPYC, Intel Xeon).", "RPBE, BEEF-vdW and r²SCAN+rVV10 single points on a slab in VASP, 5 runs (46 atoms): 3,331 to 5,246 s each on 16 vCPUs (AMD EPYC, Intel Xeon).", "rev-vdW-DF2 test for spin in VASP, 5 runs (46 atoms): 1,278 to 6,282 s each on 16 vCPUs (AMD EPYC, Intel Xeon).", "rev-vdW-DF2 relaxation of a molecule, and its single points in four functionals, in VASP, 2 runs (2 to 4 atoms): 132 to 213 s each on 16 vCPUs (AMD EPYC)."]}